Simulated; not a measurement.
{"formula": "Ag8BiSe6", "space_group": "R-3", "property": "optical response and colour of a metal", "method": {"name": "r²SCAN", "program": "dft", "known_error": "In our tests on 21 metals, its reflectance near 633 nm missed the measured one by 4 percentage points in the median, but by 19 to 28 in copper, TiN and AuAl₂, and in an earlier test by 38 in VN."}, "notes": ["The spectrum is that of independent particles, without local fields or spin–orbit coupling. The free electrons' damping isn't calculated, but taken as 0.1 eV. The transitions between bands are smeared by 0.1 eV, and their lifetimes, which would smooth peaks and dips, are left out.", "A reflectance is a flat surface's at normal incidence, and the colour is that of its mirror reflection in daylight. They and ε are means over polarisations. The film is free-standing and has that mean ε, and the sunlight is AM1.5G. The sphere is far smaller than the wavelength, and a value for a range is a mean over photon energy.", "r²SCAN puts the filled d bands of Ag too high, so any transitions from them begin too low, in a true metal by some tenths of an eV.", "The lowest plasmon is taken as the first energy at which ε₁ rises through zero with an ε₂ under 2, or under 5 if that zero is sharp. The strongest peak of energy loss can lie far higher. Over 8 eV ε₁ often grazes zero, so the plasmon can be many eV wide, and another zero could have counted. Its energy hasn't been tested against measurement."], "structure": {"cell": {"a": 7.416, "c": 22}, "sites": [["Ag", "6c", 0, 0, 0.4142], ["Ag", "18f", 0.038, 0.2603, 0.1422], ["Bi", "3a", 0, 0, 0], ["Se", "18f", 0.011, 0.6961, 0.7384]], "relaxed_in": "r²SCAN", "starting_structure": "a calculated one from the Alexandria database"}, "values": {"unscreened_plasma_energy_of_free_electrons_eV": 1.41, "least_unscreened_plasma_energy_over_polarisations_eV": 1.1, "polarisation_of_plasmon_and_onset": "across c", "lowest_plasmon_eV": 12.63, "interband_onset_eV": null, "reflectance_percent": {"450 nm": 42, "550 nm": 39, "633 nm": 38, "650 nm": 37}, "permittivity_at_633_nm": {"ε1": 15, "ε2": 6.2}, "interband_ε2": {"0.5 eV": 3.7, "0.75 eV": 1.8, "1 eV": 2.1, "1.25 eV": 1.3, "1.5 eV": 0.73, "2 eV": 6.9, "3 eV": 13, "5 eV": 7.4}, "colour_CIELAB": {"L*": 68, "a*": 0, "b*": -4, "C*": 4}, "sunlight_absorbed_by_an_opaque_piece_percent": 67, "daylight_through_a_10_nm_film_percent": 37, "width_of_hyperbolic_range_eV": 0.0, "absorption_of_a_small_sphere_in_water_um2_per_um3": {"400 to 700 nm": 8.7, "700 to 1350 nm": 1.3}, "mean_interband_ε2_from_800_to_2500_nm": 1.7}, "ground_state": {"method": "r²SCAN", "program": "dft", "energy_above_hull_meV_per_atom": 59, "magnetic_order": "none"}, "notes_on_the_results": {"notes": ["The free electrons' plasma energy is 1.41 eV (1.5 across c and 1.1 along c). The plasmon is given for light polarised across c, where the crystal conducts best. That polarisation's ε₁ first rises through zero at 0.66 eV, but with an ε₂ of 3.2 that is too damped to count as a plasmon. With such a loss a zero counts only if its width is under a fifth of its energy, and this one's width is 0.17 eV, which depends on the assumed damping. The lowest zero that is sharp, or has little loss, is the plasmon at 12.63 eV.", "Up to 8 eV, the mean ε₂ of the transitions between bands has a local peak of 14 at 2.8 eV. For light polarised across c, the ε₂ of the transitions between bands is already over 1 at 0.3 eV, the lowest energy that is looked at, so no onset is given. A clear window, in which it stays under 1 just above the plasmon, is looked for only where the plasmon lies under 5 eV.", "At 633 nm, depending on the polarisation, it reflects 38% across c and 36% along c, a contrast of 2 points.", "Between 0.5 and 5 eV, a small sphere of it in water absorbs with its most prominent peak at 0.59 eV, where its cross-section for each volume is 11 μm² per μm³ and ε is −2.8 + 4.2i for the polarisation that absorbs most. By 5 eV that cross-section has risen further, to 51. The sphere's plasmon needs ε₁ near −3.5 and a small ε₂.", "From 6.86 eV to 7.10 eV, ε₁ is negative for one polarisation and positive for another, and that is the widest of several such stretches. But to count as hyperbolic it has to be larger in size than ε₂ in both, and no such range is 0.05 eV wide. Within that stretch it comes nearest at 7.01 eV, where ε is −0.30 + 5.5i across c and 0.33 + 5.5i along c.", "The remaining notes are on the crystal's structure and ground state.", "The ground state's Fermi level lies about 0.1 eV below a gap of about 1.5 eV, with 1 hole between them for every 15 atoms."]}, "run_times": {"this_property": ["r²SCAN single point with independent-particle optics (15 atoms, 200 k-points, 230 bands, k·p interpolation between the k-points): 41 s on 16 vCPUs (AMD EPYC)."]}}